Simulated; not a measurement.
{"fragment": "HBr", "formula": "HBr", "face": "HfN(100)", "about": "Part of a network of reactions for the thermal atomic layer deposition of HfN on itself. The slab was cut from the crystal at rev-vdW-DF2's lattice (a = 4.529 Å), and is 6.9 Å thick, with its lowest 50% of atoms held and Hf and N outermost. In rev-vdW-DF2 it had the lowest surface energy of 6 endings with the film's own formula, of 6 low-index faces that aren't polar, each in its smallest cell. In rev-vdW-DF2's tests of this slab with Cl, CO and an adatom, a finer k-mesh than the energies' moved an energy of adsorption by up to 0.02 eV (1.1%), a wider cell (where the site was the same) by 0.01 eV (0.6%), and more held layers by 0.07 eV (3.0%), where the percentages are of those energies' mean size. Its low work function can bring the program's warning of density in the vacuum, but 7.5 Å more vacuum moved the energies of NH₃, NH₂ and Br by at most 0.001 eV (0.1% of their binding). Vibrations are taken on a rigid slab, so by the reduced mass the stretch of a bond to one of its N, other than H's, can be a quarter or more too low.", "method": "Plane-wave PAW DFT. rev-vdW-DF2 made the structures and vibrations, from starts that learned potentials proposed, and r²SCAN+rVV10, optB88-vdW and RPBE are single points on those structures. optB88-vdW is close kin to rev-vdW-DF2, so their agreement shows little, and RPBE has no dispersion, so it binds large fragments too weakly. A star marks what is adsorbed. Each fragment is alone in its cell on a clean face, where a film that grows is crowded and rough. Energies are electronic, with no zero-point energy unless they say so. The slab is Hf40N40, with its lowest 40 atoms held, in a cell of 1.03 nm² by 25 Å, with a dipole correction. Its k-mesh is 2×2 shifted for structures and 3×3 for energies, which are extrapolated from a Gaussian smearing of 0.2 eV. Each energy had a search for lower electronic states. rev-vdW-DF2's also tested for a magnet, and the other methods have spin only where it found one. Free molecules and solids were relaxed in rev-vdW-DF2 too, in cells and meshes of their own, and each method has one cutoff for them and the slab. Atoms count as bonded within 1.22 times the sum of their covalent radii plus 0.1 Å, and hollows of different stacking aren't told apart. Wavenumbers are with the slab held still, so by the reduced mass the stretch of a bond to one of its atoms is too low, by up to about half where that atom is much the lighter.", "search": "The learned potential PET-MAD relaxed 32 starts, which were made by docking it at random sites. It then tried 16 changes to the lowest. Another learned potential relaxed 48 more starts. DFT relaxed 3 of the proposed structures.", "known_errors": ["Against 9 binding energies of H, O and small molecules on Ru, Rh and Ir, derived from measurements, the mean absolute error was 0.33 eV (29% of the mean size) in rev-vdW-DF2, 0.49 (43%) in r²SCAN+rVV10, 0.33 (29%) in optB88-vdW and 0.29 (25%) in RPBE. In rev-vdW-DF2, all of them were too strong. RPBE's error is mostly that of NH₃ and two alkanes, which it binds too weakly or not at all. In rev-vdW-DF2, 7 differences between them of over 0.2 eV (0.61 on average) were 25% off, and 100% had the right sign. So rev-vdW-DF2 missed our pass mark (0.2 eV and 25%, with differences under 50% off and 85% right in sign). Trends between faces are barely tested. No measured case had a halogen, a precursor or a large ligand, or was on Mo or a compound.", "A random 75 early fragments were searched again, about three times as hard and from another seed. In rev-vdW-DF2 that found a state over 0.1 eV lower (3% of a mean formation energy) in 6 of them, by at most 0.8 eV. The larger ones among them had had about 50 to 65 starts on PET-MAD, where later ones have 112."], "first_starts_that_became_something_else_on_PET-MAD": {"Br* + H*": 21}, "outcome": "No minimum was found in which it stays whole. In rev-vdW-DF2 the lowest of its starts relaxed to Br* + H*.", "run_times": ["a search for a fragment's poses with the learned potential PET-MAD (82 atoms): 71 s on 16 vCPUs (AMD EPYC).", "relaxations with a learned potential, and not DFT (82 atoms): 8 s on one shared H100.", "rev-vdW-DF2 relaxation of a slab, 4 runs (80 to 82 atoms): 41 to 439 s each on 16 vCPUs (AMD EPYC, Intel Xeon).", "rev-vdW-DF2 single point on a slab, with a search for lower electronic states, 2 runs (80 atoms): 50 to 641 s each on 16 vCPUs (AMD EPYC, Intel Xeon).", "r²SCAN+rVV10 single point on a slab, with a search for lower electronic states (80 atoms): 185 s on 16 vCPUs (AMD EPYC).", "optB88-vdW single point on a slab, with a search for lower electronic states (80 atoms): 68 s on 16 vCPUs (AMD EPYC).", "RPBE single point on a slab, with a search for lower electronic states (80 atoms): 60 s on 16 vCPUs (AMD EPYC)."]}